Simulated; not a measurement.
{"material": "A free film of cubic (fluorite, Fm-3m) CeO2 with (100) faces, 6 layers of cations thick, with its lattice free, bare", "series": ["A free film of cubic (fluorite, Fm-3m) CeO2 with (100) faces, 6 layers of cations thick, bare. What changes is the strain."], "method": "Plane-wave PAW DFT in VASP 6.6.1, with static nuclei and a 600 eV cutoff, on a neutral periodic film of Ce12O24 with 14 Å of vacuum and a dipole correction. It was cut from the crystal's r²SCAN+rVV10 structure (indexed on a cell of 5.427, 5.427 and 5.427 Å at 90.0°, 90.0° and 90.0°), with a face of 5.427 × 5.427 Å at 90.0°. Energies are on a 2×2 k-mesh that is shifted off Γ. Levels are on a 2×2 one with Γ, which can miss a band's edge, and so are HSE06's energies, as differences from r²SCAN+rVV10's. One-shot HSE06 is HSE06's energy and levels on r²SCAN+rVV10's orbitals, without self-consistency. There is no vibrational energy, substrate or electrode. It began as the film that was found at that lattice with the help of the learned potential PET-MAD, whose search is in its own record, and r²SCAN+rVV10 then relaxed its atoms and its face's cell, with steps from PET-MAD. Areas are those before that, and its bonds are compared with the crystal's with that strain undone. Every atom was free, with no symmetry. The other functionals' values are single points on that structure and on its crystal's. By our own marks, a film keeps its phase if at most a twentieth of its middle layers' bonds break, as few are new, and as vectors they lie within 0.35 Å of the crystal's on average. A bond that moves by over 1.2 Å counts as broken.", "known_errors": ["r²SCAN+rVV10's bare surface energies, as means over Wulff shapes, against 17 measured on oxides, nearly all by calorimetry on powders: 28% off on average (our mark is 25%), and 7 are too large in size; the changes between them are 79% off (mark 50%), and 37 of 49 go the right way. This missed our marks. The measurements disagree too: monoclinic ZrO2 has 3.45 J/m² by its heat of solution (Radha et al., 2009), and 1.93 by that of adsorbing water (Drazin and Castro, 2015).", "r²SCAN+rVV10's shifts of the outer atoms, against 18 from diffraction on TiO2, Al2O3, MgO and ZnO: 64% off on average (our mark is 40%), and 12 are too large in size; 16 of 18 have the right sign. This missed our marks.", "The crystals' ionisation energies in HSE06, one-shot or self-consistent, against 9 from photoemission on oxides and GaN: 7% off on average (our mark is 10%), and 3 are too large in size; the changes between them are 71% off (mark 50%), and 24 of 27 go the right way. This missed our marks.", "A search with twice the effort, from another seed, found a lower form, by over 0.02 J/m², in 0 of 40 bare films that keep their phase. The largest gain was 0.00 J/m², or 0% of their mean surface energy.", "The records give the forms so found, but a film with no such start may have missed as much.", "In PBEsol, Quantum ESPRESSO's energies for each area differ from VASP's by 1.1% on average, in 82 of our bare films.", "On average over the 20 of our bare CeO2 films that had both, one-shot HSE06 differs from self-consistent HSE06 by 1.1% in the energy for each area, -0.05 eV (-0.7%) in the ionisation energy and +1.02 eV (+32.1%) in the gap."], "thickness_at_the_crystal's_density_nm": 1.63, "r²SCAN+rVV10_phase": "Of the 48 bonds that its middle has as cut, it has broken 0, and it has made 0 new. As vectors they lie 0.10 Å from the crystal's. The coordination there is 7.7. So it keeps its phase.", "energies": {"about": "The film's energy over that of its crystal, for the area of its two faces, so it's their mean.", "surface_energy_J_per_m2": {"r²SCAN+rVV10": 1.77, "r²SCAN": 1.526, "PBEsol": 1.476, "LDA": 1.742, "one-shot HSE06": 1.315, "HSE06": 1.344, "spread_as_percent_of_the_main_value": 26}, "the_compound's_usual_phase": "cubic (fluorite, Fm-3m)", "the_film's_energy_over_that_phase's_crystal_meV_per_cation": {"r²SCAN+rVV10": 542.3, "r²SCAN": 467.4, "PBEsol": 452.3, "LDA": 533.6, "one-shot HSE06": 402.9, "HSE06": 411.7}}, "r²SCAN+rVV10_stress": {"principal_strains_percent": [3.51, -3.58], "energy_gained_by_freeing_the_lattice_meV_per_cation": 45.7}, "levels_eV": {"the_top's_vacuum_over_the_bottom's": {"r²SCAN+rVV10": 0.0, "r²SCAN": 0.0, "PBEsol": 0.0, "LDA": 0.0, "HSE06": 0.0}, "about_the_edges": "Against the vacuum beside each face. The film's own edges are its last filled and first empty levels, wherever in the film they lie. The crystal's edges are those of the bulk, placed by the mean potential at the middle layers' cations, so they leave out surface states and confinement.", "the_film's_own_edges": {"r²SCAN+rVV10": {"top": {"ionisation_energy": 7.46, "electron_affinity": 5.57}, "bottom": {"ionisation_energy": 7.46, "electron_affinity": 5.57}, "gap": 1.89}, "one-shot HSE06": {"top": {"ionisation_energy": 8.05, "electron_affinity": 3.82}, "bottom": {"ionisation_energy": 8.05, "electron_affinity": 3.82}, "gap": 4.24}, "HSE06": {"top": {"ionisation_energy": 8.16, "electron_affinity": 4.94}, "bottom": {"ionisation_energy": 8.16, "electron_affinity": 4.94}, "gap": 3.22}}, "the_crystal's_edges": {"r²SCAN+rVV10": {"top": {"ionisation_energy": 7.75, "electron_affinity": 5.56}, "bottom": {"ionisation_energy": 7.75, "electron_affinity": 5.56}, "gap": 2.19}, "one-shot HSE06": {"top": {"ionisation_energy": 8.3, "electron_affinity": 3.85}, "bottom": {"ionisation_energy": 8.3, "electron_affinity": 3.85}, "gap": 4.46}, "HSE06": {"top": {"ionisation_energy": 8.47, "electron_affinity": 4.96}, "bottom": {"ionisation_energy": 8.47, "electron_affinity": 4.96}, "gap": 3.51}}}, "r²SCAN+rVV10_structure": {"about": "Coordinations are Hoppe's effective ones, with their weighted bond lengths. An anion's charge is Bader's, with its hydrogens'. A face's anions are those down to 1.2 Å under its outer layer of cations.", "space_group_within_0.05_A": "Pmmn", "its_cut_leaves_two_like_faces": true, "the_crystal": {"coordination": 8.0, "bond_A": 2.35, "bader_charge_e": 2.38, "anions": ["8 O on 4 cations at 2.35 Å, -1.19 e"]}, "layers_of_cations_from_the_top": {"coordination": [5.5, 7.6, 7.7, 7.7, 7.6, 5.5], "bond_A": [2.243, 2.339, 2.339, 2.339, 2.339, 2.243], "bader_charge_e": [2.33, 2.38, 2.38, 2.38, 2.38, 2.33]}, "spacings_between_them_A": [2.698, 2.753, 2.704, 2.753, 2.699], "their_changes_from_the_crystal's_percent": [-0.6, 1.5, -0.4, 1.5, -0.5], "each_face's_anions_and_any_foreign_ones_inside": {"top": ["2 O on 2 cations at 2.14 Å, -1.11 e", "2 O on 4 cations at 2.36 Å, -1.23 e"], "bottom": ["2 O on 2 cations at 2.14 Å, -1.11 e", "2 O on 4 cations at 2.36 Å, -1.23 e"]}, "cell_A": [[5.425, -0.192, 0.0], [-0.192, 5.425, 0.0], [0.0, 0.0, 29.8]], "fractional_positions": {"O": "0.7499 0.2498 0.7645; 0.2499 0.7498 0.7645; 0.7498 0.7498 0.6910; 0.2498 0.2498 0.6910; 0.2498 0.7498 0.6762; 0.7498 0.2498 0.6762; 0.7498 0.7498 0.5949; 0.2498 0.2498 0.5949; 0.7498 0.2498 0.5883; 0.2498 0.7498 0.5883; 0.2498 0.2498 0.5031; 0.7498 0.7498 0.5031; 0.2498 0.7498 0.4969; 0.7498 0.2498 0.4969; 0.2498 0.2498 0.4117; 0.7498 0.7498 0.4117; 0.7498 0.2498 0.4052; 0.2498 0.7498 0.4052; 0.7498 0.7497 0.3238; 0.2498 0.2497 0.3238; 0.2498 0.7497 0.3090; 0.7498 0.2497 0.3090; 0.2498 0.2497 0.2355; 0.7498 0.7497 0.2355", "Ce": "0.9998 0.4998 0.7283; 0.4998 0.9998 0.7283; 0.9998 0.9998 0.6378; 0.4998 0.4998 0.6378; 0.9998 0.4998 0.5454; 0.4998 0.9998 0.5454; 0.9998 0.9998 0.4546; 0.4998 0.4998 0.4546; 0.9998 0.4998 0.3622; 0.4998 0.9998 0.3622; 0.9998 0.9997 0.2717; 0.4998 0.4997 0.2717"}}, "run_times": ["a crystal's r²SCAN+rVV10 relaxation in VASP, with steps from PET-MAD (12 atoms): 352 s on 16 vCPUs (AMD EPYC).", "a search of the faces with the learned potential PET-MAD, 2 runs (36 atoms): 276 to 826 s each on 16 vCPUs (AMD EPYC).", "a film's r²SCAN+rVV10 relaxation in VASP, with steps from PET-MAD, 5 runs (36 atoms): 1,110 to 2,152 s each on 16 vCPUs (AMD EPYC, Intel Xeon).", "relaxations with the learned potential PET-MAD (36 atoms): 37 s on 8 vCPUs (AMD EPYC).", "a film's single points in VASP, in r²SCAN+rVV10, r²SCAN, PBEsol and the LDA, with Bader's charges by critic2 (36 atoms): 1,281 s on 16 vCPUs (AMD EPYC).", "a film's one-shot HSE06 single point in VASP, after one in r²SCAN+rVV10 (36 atoms): 505 s on 16 vCPUs (AMD EPYC).", "a film's HSE06 single point in VASP, after one in r²SCAN+rVV10 (36 atoms): 2,184 s on 32 vCPUs (AMD EPYC).", "a crystal's single points in VASP, in r²SCAN+rVV10, r²SCAN, PBEsol and the LDA, with Bader's charges by critic2 (12 atoms): 243 s on 8 vCPUs (AMD EPYC).", "a crystal's one-shot HSE06 single point in VASP, after one in r²SCAN+rVV10, 2 runs (12 atoms): 156 to 158 s each on 8 vCPUs (AMD EPYC).", "a crystal's HSE06 single point in VASP, after one in r²SCAN+rVV10 (12 atoms): 1,001 s on 16 vCPUs (AMD EPYC).", "a crystal's single points in VASP, in r²SCAN+rVV10, r²SCAN, PBEsol and the LDA, with Bader's charges by critic2 (12 atoms): 230 s on 16 vCPUs (AMD EPYC).", "a crystal's HSE06 single point in VASP, after one in r²SCAN+rVV10 (12 atoms): 1,043 s on 32 vCPUs (AMD EPYC)."]}